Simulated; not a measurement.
{"formula": "Zr5TaFe4", "space_group": "P4/mmm", "property": "magnetocrystalline anisotropy and orbital moments", "method": {"name": "r²SCAN with spin–orbit coupling, in the projected form, by second variation, summed by tetrahedra", "program": "dft", "known_error": "On 20 ferromagnetic metals in our tests, given their measured structures and orders, it had the measured easy direction for 16 and the anisotropy constant within a factor of two for 10, but another order can reverse its sign. r²SCAN has no unique form for spins that can tilt. On 60 random magnets with small cells, in the DFT code but with smearing, older PAW data and coarser k-meshes, the spin–orbit part in its multicollinear form, which we trust less, differed from the projected form's by a median of 21%, and had the other sign for 6. In the projected form, second variation came within 10% of self-consistent runs for 56 of the 58 of those that had both."}, "notes": ["With so heavy an element, second variation can be a third off a self-consistent result.", "The anisotropy is for 0 K, and includes the dipolar energy. We haven't tested the orbital moments against measurements.", "The remaining notes are on the crystal's structure and ground state.", "r²SCAN puts the magnetic metals Cr, Fe and Co too low in energy beside many of their compounds, so one that has been made can seem unstable, most of all where that element is among its competing phases.", "r²SCAN can give a metal moments that are too large, or that the real one lacks, and can choose the wrong order."], "structure": {"cell": {"a": 3.209, "c": 16.589}, "sites": [["Zr", "1a", 0, 0, 0], ["Zr", "2g", 0, 0, 0.1898], ["Zr", "2g", 0, 0, 0.3799], ["Ta", "1d", 0.5, 0.5, 0.5], ["Fe", "2h", 0.5, 0.5, 0.0952], ["Fe", "2h", 0.5, 0.5, 0.2859]], "relaxed_in": "r²SCAN", "starting_structure": "a guess, made by putting other elements into a known structure and scaling its cell"}, "values": {"anisotropy_constant_MJ_per_m3": 0.84, "anisotropy_energy_meV_per_magnetic_atom": 0.22, "easy_axis": "c", "direction_is_clear_of_the_k_point_error": true, "orbital_moments_μB": {"spins along c": {"Zr3": -0.01, "Ta": -0.028, "Fe1": 0.024, "Fe2": 0.035}, "spins along a": {"Zr3": -0.021, "Ta": -0.008, "Fe1": 0.025, "Fe2": 0.039}}}, "ground_state": {"method": "r²SCAN", "program": "dft", "energy_above_hull_meV_per_atom": 136, "magnetic_order": "antiferromagnetic"}, "notes_on_the_results": {"notes": ["In the calculated order, spins are opposed in all of the Fe1–Fe1 pairs at 3.16 Å and in all of the Fe1–Fe2 pairs at 3.16 Å. An element's sites are numbered as they come in the structure. The real crystal's pattern can be another.", "Spin–orbit coupling is added to the collinear state by second variation. In r²SCAN the spin moments within atomic spheres are Zr3 ±0.24, Ta ±0.08, Fe1 ±1.55, Fe2 ±1.61 μB.", "The easy axis is c. Spins at right angles to it, along a, cost 0.223 meV per magnetic atom more, so K = 0.84 MJ/m³, to within about 0.14 from the k-points and how they are summed.", "In meV per magnetic atom, the energy along a less that along c is made of +0.162 from spin–orbit coupling in second variation with smearing, +0.076 from removing the smearing and −0.015 from the dipolar fields between the atoms (without a sample's shape). Half the change in each element's spin–orbit energy is Zr −0.006, Ta +0.161, Fe −0.021. That splits what two elements cause together equally between them, and would add up to the first part if second order were exact.", "Orbital moments are means over a site's atoms, projected on orthogonalised (Löwdin) atomic orbitals, in second variation, and positive where parallel to the atom's spin.", "The dipolar part is summed over the spin density of the run without spin–orbit coupling. It leaves out each atom's field on itself, taking an atom to be all the points that lie nearest to it. With touching spheres as the atoms, it would be −0.013 meV per magnetic atom, in place of −0.015.", "In its projected form, r²SCAN sees the spin density only along the direction that is being tested, so a tilt of the spins away from that direction has no exchange field.", "The finest k-mesh has 4,374 points. The directions' energies are summed on it by tetrahedra, which have no smearing but converge more slowly with the k-mesh. The density, the spin and orbital moments and the elements' shares have a Gaussian smearing of 0.1 eV. The PAW data and the cutoff, of 561 eV, are the defaults of the DFT code."]}, "run_times": {"this_property": ["r²SCAN single point (20 atoms, 162 k-points, spin-polarised): 84 s on 8 vCPUs (Intel Xeon).", "NumPy and SciPy, dipolar sum over the spin density: 16 s on 8 vCPUs (Intel Xeon).", "r²SCAN single point with force-theorem magnetic anisotropy, continued from the converged state, 3 runs (20 atoms, 162 k-points, spin-polarised): from 3.9 min to 21 min (4,374-point k-mesh for the non-self-consistent bands) on 8 vCPUs (Intel Xeon), summing to 36 min.", "Together these used 5.0 vCPU-hours."]}}